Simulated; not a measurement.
{"formula": "AgGa3(BO3)4", "space_group": "R32", "property": "phonon spectrum", "method": {"name": "harmonic phonons by finite displacements in r²SCAN", "program": "Our DFT code for the forces and phonopy 4.13 for the interpolation, with our own scripts for the force constants and sums", "known_error": "In our tests of r²SCAN, 11 of 136 crystals with a measured structure had an imaginary mode, and in 7 crystals whose lowest mode was at 20i to 73i cm⁻¹, VASP's lay within 9 cm⁻¹ of it."}, "notes": ["The force constants are from frozen waves at 4 distinct wavevectors, on a superlattice that is at least 11 Å across. The softest waves were calculated again with more k-points.", "The electrons are smeared by 0.15 eV, which weakens any anomaly that comes from the Fermi surface.", "The zone's boundary is listed only where a wave doubles the cell.", "The k-points can move a metal's low modes far: in our tests a denser mesh raised one by half in one metal, and made a large imaginary one real in another.", "The spectrum is that of this magnetic state, and weak moments that the real metal lacks could hide an instability.", "The dispersion's lines are in the reciprocal axes of the conventional cell, and run from Γ up to the wave that doubles the primitive cell. A point with * is interpolated, which is least sure for the lowest branches, and can make a real mode imaginary.", "A negative frequency is an imaginary one.", "Wavevectors q are in the reciprocal axes of the conventional cell. After ≡ comes the shortest equivalent one.", "The remaining notes are on the crystal's structure and ground state.", "Without a U, r²SCAN can turn an insulating oxide or halide with moments into a metal.", "r²SCAN can give a metal moments that are too large, or that the real one lacks, and can choose the wrong order."], "caution": "Some of these results are doubtful; see the notes after them.", "structure": {"cell": {"a": 9.453, "c": 7.402}, "sites": [["Ag", "3a", 0, 0, 0], ["Ga", "9d", 0.5539, 0, 0], ["B", "3b", 0, 0, 0.5], ["B", "9e", 0.4479, 0, 0.5], ["O", "9e", 0.592, 0, 0.5], ["O", "9e", 0.8547, 0, 0.5], ["O", "18f", 0.0293, 0.2175, 0.182]], "relaxed_in": "r²SCAN", "starting_structure": "a calculated one from the Alexandria database"}, "values": {"has_imaginary_modes": null, "most_imaginary_frequency_cm-1": null, "most_imaginary_at": null, "highest_frequency_cm-1": null, "optical_frequencies_at_gamma_cm-1": null, "frequencies_at_zone_boundary_cm-1": null, "dispersion_cm-1": null, "density_of_states": null, "mean_frequency_cm-1": null, "zero_point_energy_meV_per_atom": null, "vibrational_entropy_J_per_K_mol_atoms": null, "isochoric_heat_capacity_J_per_K_mol_atoms": null}, "ground_state": {"method": "r²SCAN", "program": "our DFT code", "energy_above_hull_meV_per_atom": 86, "magnetic_order": "ferromagnetic"}, "notes_on_the_results": {"notes": ["There are imaginary modes at 1 of the 4 wavevectors that were calculated. The lowest calculated mode is 46i cm⁻¹ at Γ. It has 72% of its kinetic energy on Ag and 21% on O, and moves the atoms mostly along c. Ag moves furthest. So in r²SCAN the crystal would distort at 0 K, but that functional can invent such a mode in a magnetic metal. In our test it gave a stable ferromagnet (hcp Co) a mode of about 250i cm⁻¹ in two codes, where PBEsol has a real one at 266 cm⁻¹. Only one calculated wavevector has an imaginary mode, and a large one, as in that test. So it may well be invented, and no number here counts as a value.", "The sums over the modes don't count as values, since they need every mode to be real. With every imaginary mode taken as a real one of the same size, the sums over the zone give a mean frequency of 511 cm⁻¹, a zero-point energy of 95.1 meV per atom, and at 298 K an entropy of 16.1 and a heat capacity of 16.1 J/(K·mol of atoms). The lowest gap in the spectrum runs from 487 to 506 cm⁻¹.", "It's calculated as a metal, without LO–TO splitting, so if the real crystal has a gap, the top of each band of modes may be too low.", "The forces are those of its calculated ferromagnetic order at 0 K."]}, "run_times": {"this_property": ["Our DFT code, r²SCAN single point, 129 runs (spin-polarised): from 12 s (20 atoms, 224 k-points) to 3.4 min (40 atoms, 112 k-points) on 16 vCPUs, summing to 2.7 h.", "phonopy, phonon spectrum and thermal properties from given force constants (20 atoms): 2 s on 4 vCPUs (Intel Xeon).", "phonopy, phonon density of states from given force constants (20 atoms): 2 s on 4 vCPUs (Intel Xeon).", "phonopy, phonon dispersion from given force constants (20 atoms): 1 s on 4 vCPUs (Intel Xeon).", "Together these used 43 vCPU-hours."]}}